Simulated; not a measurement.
{"formula": "Ca2InGaS5", "space_group": "Cmc2_1", "property": "band gap under pressure", "method": {"name": "r²SCAN, from cells of slightly less and more volume with the shape and atoms relaxed, at 0 K", "program": "dft", "known_error": "In our tests of r²SCAN on nine mostly stiff crystals without moments, the gap's dE/d ln V was on average 1.0 eV from the measured one and its dE/dP 7 meV per GPa, though a soft crystal's error per GPa can be many times that."}, "notes": ["The remaining notes are on the crystal's structure and ground state.", "The gap in r²SCAN is typically 20 to 30% too narrow, by our tests."], "caution": "Some of these results are doubtful; see the notes after them.", "values": {"gap_slope_with_pressure_meV_per_GPa": -6.5, "gap_slope_with_log_volume_eV": 0.33, "least_direct_gap_slope_with_log_volume_eV": -0.07, "hydrostatic_bulk_modulus_GPa": 49.9}, "structure": {"cell": {"a": 3.775, "b": 17.378, "c": 11.868}, "sites": [["Ca", "4a", 0, 0.1084, 0], ["Ca", "4a", 0, 0.1234, 0.3584], ["In", "4a", 0, 0.2175, 0.6403], ["Ga", "4a", 0, 0.4418, 0.2315], ["S", "4a", 0, 0.0451, 0.6221], ["S", "4a", 0, 0.2829, 0.9905], ["S", "4a", 0, 0.3153, 0.2895], ["S", "4a", 0, 0.3603, 0.6723], ["S", "4a", 0, 0.5006, 0.3976]], "relaxed_in": "r²SCAN", "starting_structure": "a calculated one from the Alexandria database"}, "ground_state": {"method": "r²SCAN", "program": "dft", "energy_above_hull_meV_per_atom": 37, "band_gap_eV": 2.3, "magnetic_order": "none"}, "notes_on_the_results": {"notes": ["With 2% less and more volume (steps of 0.02 in ln V), and the shape and atoms relaxed, the pressure changes by +1.06 and −0.93 GPa, which is a bulk modulus of 49.9 GPa. Each 1% of volume changes a by 0.19%, b by 0.46% and c by 0.35%.", "The r²SCAN gap changes by −10 meV when squeezed and by +3 meV when stretched, so dE/d ln V is 0.33 eV and dE/dP is −6.5 meV per GPa. The two sides differ, so that slope is rough.", "The least direct gap changes by +1 meV when squeezed and by −1 meV when stretched, so its dE/d ln V is −0.07 eV and its dE/dP is 1.3 meV per GPa.", "A slope of under 1 eV in the volume is within the method's error, so even its sign is unsure."]}, "run_times": {"this_property": ["r²SCAN relaxation in a fixed cell, 8 runs (18 atoms, 120 k-points): from 17 s (4 steps) to 40 s (6 steps) on 16 vCPUs, summing to 3.8 min.", "r²SCAN single point with band energies, 3 runs (18 atoms, 24 k-points): from 14 s to 19 s (both of those: bands at 54 k-points) on 16 vCPUs, summing to 50 s.", "Together these used 74 vCPU-minutes."]}}